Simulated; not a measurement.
{"formula": "NbON", "space_group": "P2_1/c", "property": "Seebeck coefficient against doping and temperature", "of": {"carriers": "holes"}, "method": {"name": "Boltzmann equation at a constant relaxation time, on HSE06's bands with spin–orbit coupling, as our own script fitted them to its levels and r²SCAN's", "program": "The DFT code and BoltzTraP2 26.3.1"}, "notes": ["BoltzTraP2 interpolated the bands from 374 k-points that symmetry leaves distinct, and misses further points near the edges by about 1 meV.", "Each mass is that of one parabolic band with as many holes and the same conductivity or Seebeck coefficient.", "The values without an axis are for grains of all orientations side by side. In so low a symmetry the axes are the conductivity's principal ones, which are found anew at each doping and temperature.", "While one sign of carrier conducts, the coefficient depends on how the relaxation time changes with energy, and not on its length. The second set of values has scattering in proportion to the density of states, which in doped crystals missed measurements by more, nearly always falling short, and sometimes had the wrong sign.", "Doping only moves the Fermi level in the static crystal's bands, which is crude at 10²¹ per cm³. Phonon drag and polarons are left out, and whether the crystal can be so doped or so heated isn't calculated.", "The remaining notes are on the crystal's structure and ground state.", "The gap in r²SCAN is typically 20 to 30% too narrow, by our tests."], "caution": "Some of these results are doubtful; see the notes after them.", "values": {"net_doping_per_cm3": [1e+18, 1e+19, 1e+20, 1e+21], "seebeck_coefficient_microvolt_per_K": {"300 K": [634, 436, 244, 103], "600 K": [752, 554, 358, 184], "900 K": [816, 618, 420, 232]}, "seebeck_coefficient_with_scattering_by_density_of_states_microvolt_per_K": {"300 K": [574, 376, 187, 25], "600 K": [668, 469, 274, 98], "900 K": [733, 535, 338, 155]}, "seebeck_coefficient_by_axis_microvolt_per_K": {"best conducting": {"300 K": [622, 424, 231, 82], "600 K": [728, 530, 335, 167], "900 K": [801, 603, 406, 222]}, "second": {"300 K": [638, 440, 246, 89], "600 K": [735, 537, 340, 153], "900 K": [779, 581, 383, 283]}, "third": {"300 K": [694, 498, 314, 192], "600 K": [846, 647, 450, 254], "900 K": [880, 682, 483, 189]}}, "conductivity_over_relaxation_time_1e18_per_ohm_m_s": {"300 K": [0.019, 0.19, 1.9, 16], "600 K": [0.015, 0.15, 1.5, 14], "900 K": [0.013, 0.13, 1.3, 12]}, "conductivity_over_relaxation_time_by_axis_1e18_per_ohm_m_s": {"best conducting": {"300 K": [0.033, 0.33, 3.2, 23], "600 K": [0.023, 0.23, 2.2, 18], "900 K": [0.017, 0.17, 1.7, 15]}, "second": {"300 K": [0.02, 0.2, 2.0, 16], "600 K": [0.015, 0.15, 1.5, 12], "900 K": [0.011, 0.11, 1.1, 11]}, "third": {"300 K": [0.0052, 0.052, 0.53, 8.0], "600 K": [0.0085, 0.085, 0.87, 10], "900 K": [0.01, 0.1, 1.0, 9.5]}}, "fermi_level_below_the_valence_band_top_eV": {"300 K": [-0.13, -0.07, 0.0, 0.1], "600 K": [-0.32, -0.2, -0.08, 0.06], "900 K": [-0.54, -0.36, -0.18, 0.01]}, "conductivity_mass_in_electron_masses": {"300 K": [1.4, 1.4, 1.5, 1.8], "600 K": [1.8, 1.8, 1.9, 2.1], "900 K": [2.2, 2.2, 2.2, 2.4]}, "seebeck_mass_in_electron_masses": {"300 K": [3.0, 3.0, 3.0, 3.7], "600 K": [3.7, 3.7, 3.8, 4.2], "900 K": [4.1, 4.1, 4.1, 4.2]}, "highest_power_factor_over_relaxation_time_1e10_W_per_m_K2_s": {"300 K": 17, "600 K": 46, "900 K": 64}, "doping_at_that_power_factor_per_cm3": {"300 K": 1e+21, "600 K": 1e+21, "900 K": 1e+21}, "seebeck_coefficient_at_that_power_factor_microvolt_per_K": {"300 K": 103, "600 K": 184, "900 K": 232}, "gap_of_these_bands_eV": 2.76}, "structure": {"cell": {"a": 4.982, "b": 5.04, "c": 5.197, "beta": 99.72}, "sites": [["Nb", "4e", 0.2074, 0.0483, 0.2804], ["O", "4e", 0.4394, 0.1782, 0.6503], ["N", "4e", 0.0547, 0.7451, 0.5253]], "relaxed_in": "r²SCAN", "starting_structure": "a measured one from the Crystallography Open Database"}, "ground_state": {"method": "r²SCAN", "program": "dft", "energy_above_hull_meV_per_atom": 0, "magnetic_order": "none"}, "notes_on_the_results": {"notes": ["The bands are r²SCAN's, corrected by a fit to HSE06's own levels at 47 k-points. Near the edges the fit misses a point that is left out of it by about 3 meV, on average.", "The bands have a gap of 2.76 eV, against a gap of 1.99 eV in r²SCAN with spin–orbit coupling.", "Within 0.3 eV of their top, the valence bands have maxima at a point near k = (0, 0.33, 0) (2 valleys) and at the zone-boundary point k = (0, 0, 0.5) (one valley, shared by 2 bands, 0.12 eV lower). Here k is in the reciprocal axes of the conventional cell. Valleys with a barrier of under 15 meV between them count as one.", "The highest power factor is sought among the dopings of 10¹⁷ to 10²¹ per cm³ that give the coefficient the carriers' own sign, and leave the Fermi level within 0.5 eV of the gap. At 300, 600 and 900 K it is still rising at one of those limits."], "on_the_method": {"known_error": "In our only tests with gaps over 1 eV in r²SCAN, on three oxides and TiCoSb, whose gaps reach 2.2 eV, it fell short of all 14 measured coefficients, typically by a third."}}, "run_times": {"this_property": ["r²SCAN+SOC single point with band energies, 6 runs (12 atoms, 80 k-points): from 9 s (bands at 14 k-points) to 25 s (bands at 129 k-points) on 16 vCPUs (AMD EPYC), summing to 93 s.", "Gaussian-process model of a hybrid's correction to the bands, 3 runs: 1 s each on 4 vCPUs (AMD EPYC), summing to 3 s.", "HSE06+SOC single point with band energies, 2 runs (12 atoms, 36 k-points, light settings): 76 s (bands at 15 k-points) and 81 s (bands at 18 k-points) on 16 vCPUs (AMD EPYC).", "BoltzTraP2, band interpolation and Boltzmann transport (12 atoms, 10 bands, 374 irreducible k-points): 7 s on 4 vCPUs (AMD EPYC).", "BoltzTraP2, band interpolation and search for valleys (12 atoms, 10 bands, 374 irreducible k-points): 3 s on 4 vCPUs (AMD EPYC).", "Together these used 68 vCPU-minutes."]}}